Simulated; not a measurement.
{"formula": "NiPt3Zn2", "space_group": "P4/mmm", "property": "magnetic moments under pressure", "method": {"name": "r²SCAN, from cells of slightly less and more volume with the shape and atoms relaxed, at 0 K", "program": "dft", "known_error": "In our tests of r²SCAN on three strongly magnetic metals, the net moment's fall with pressure was within 12% of the measured one in two of them, but three times too small in YFe₂, and in 29 crystals whose d ln m/d ln V was 1 or more, another meta-GGA found no magnetic order in half, and typically differed by a factor of two in the rest."}, "notes": ["The values leave out spin–orbit coupling.", "The remaining notes are on the crystal's structure and ground state.", "r²SCAN can give a metal moments that are too large, or that the real one lacks, and can choose the wrong order."], "caution": "Some of these results are doubtful; see the notes after them.", "structure": {"cell": {"a": 3.093, "c": 8.658}, "sites": [["Ni", "1a", 0, 0, 0], ["Pt", "1d", 0.5, 0.5, 0.5], ["Pt", "2h", 0.5, 0.5, 0.1605], ["Zn", "2g", 0, 0, 0.3272]], "relaxed_in": "r²SCAN", "starting_structure": "a calculated one from the Alexandria database"}, "values": {"log_moment_slope_with_log_volume": 1.12, "hydrostatic_bulk_modulus_GPa": 202}, "ground_state": {"method": "r²SCAN", "program": "dft", "energy_above_hull_meV_per_atom": 49, "magnetic_order": "antiferromagnetic", "kind_of_order_is_decided_in_this_method": false}, "notes_on_the_results": {"notes": ["With 2% less and more volume (steps of 0.02 in ln V), and the shape and atoms relaxed, in the same magnetic order, the pressure changes by +4.25 and −3.84 GPa, which is a bulk modulus of 202 GPa. Each 1% of volume changes a by 0.41% and c by 0.19%.", "The integral of the spin density's size, which is 0.23 μB per atom, changes by −2.28% when squeezed and by +2.19% when stretched, so d ln m/d ln V is 1.12.", "In this method a strain lowers the structure's energy, so it is mechanically unstable, and these results are for it with its symmetry kept.", "The remaining notes are on the crystal's structure and ground state.", "The magnetic order is undecided, since the lowest states are too close to rank with confidence."]}, "run_times": {"this_property": ["r²SCAN relaxation in a fixed cell, 7 runs (12 atoms, 484 k-points, spin-polarised): from 20 s (2 steps) to 45 s (3 steps) on 16 vCPUs, summing to 3.9 min."]}}